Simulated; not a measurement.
{"formula": "MnSnMoO6", "space_group": "P4_2nm", "property": "lattice thermal conductivity", "of": {"temperature_K": 300}, "method": {"name": "harmonic phonons by finite displacements in r²SCAN+U", "program": "Our DFT code for the forces and phonopy 4.13 for the interpolation, with our own scripts for the force constants and sums", "known_error": "In our tests of r²SCAN, 11 of 136 crystals with a measured structure had an imaginary mode, and in 7 crystals whose lowest mode was at 20i to 73i cm⁻¹, VASP's lay within 9 cm⁻¹ of it."}, "notes": ["The values leave out spin–orbit coupling.", "The remaining notes are on the crystal's structure and ground state.", "The gap in r²SCAN+U may be too narrow, but a U on Mo or W can also open a gap in a crystal that is really a metal.", "r²SCAN+U can choose the wrong magnetic order, or give one to a crystal that really has none."], "caution": "Some of these results are doubtful; see the notes after them.", "values": {"conductivity_W_per_m_K": null}, "structure": {"cell": {"a": 4.595, "c": 9.543}, "sites": [["Mn", "2a", 0, 0, 0], ["Sn", "2a", 0, 0, 0.3335], ["Mo", "2a", 0, 0, 0.6673], ["O", "4c", 0.1909, 0.1909, 0.8275], ["O", "4c", 0.2012, 0.2012, 0.5035], ["O", "4c", 0.2068, 0.2068, 0.1668]], "relaxed_in": "r²SCAN+U (U = 1.7 eV on Mn and 2.7 eV on Mo)", "starting_structure": "a calculated one from the Alexandria database"}, "ground_state": {"method": "r²SCAN+U", "program": "our DFT code", "energy_above_hull_meV_per_atom": 69, "magnetic_order": "ferromagnetic"}, "notes_on_the_results": {"notes": ["No conductivity was calculated, since the Boltzmann equation needs every phonon to be real.", "There are imaginary modes at 4 of the 6 wavevectors that were calculated. The lowest calculated mode is 89i cm⁻¹ at Z. It has 61% of its kinetic energy on O, 19% on Mo and 14% on Sn, and moves the atoms mostly perpendicular to c. O moves furthest. So the crystal would distort at 0 K, unless zero-point motion prevents it. Heat can make such a structure stable, which harmonic phonons can't show."]}, "run_times": {"this_property": ["Our DFT code, r²SCAN+U single point, 75 runs (spin-polarised): from 64 s (18 atoms, 512 k-points) to 9.5 min (36 atoms, 256 k-points) on 16 vCPUs (Intel Xeon), summing to 6.7 h.", "Our DFT code, PBEsol+U single point, 6 runs (18 atoms, spin-polarised): from 9 s (32 k-points, light settings) to 35 s (256 k-points) on 4 vCPUs (Intel Xeon), summing to 1.9 min.", "Our DFT code, PBEsol+U search for the lowest filling of the orbitals, 2 runs (18 atoms, 16 k-points, spin-polarised, light settings): 8 to 25 s each on 4 vCPUs (Intel Xeon).", "Our DFT code, PBEsol+U relaxation (18 atoms, 100 k-points, spin-polarised, 5 steps): 18 s on 16 vCPUs (Intel Xeon).", "Our DFT code, PBEsol+U single point with band energies (18 atoms, 192 k-points, bands at 73 k-points, spin-polarised): 23 s on 16 vCPUs (Intel Xeon).", "Our DFT code, PBEsol+U single point with band energies (18 atoms, 192 k-points, bands at 20 k-points, spin-polarised): 43 s on 4 vCPUs (Intel Xeon).", "Our DFT code, PBEsol+U DFPT permittivity and Born charges with their ground state (18 atoms, 192 k-points, further k-points of its own for the field's response, spin-polarised): 98 s on 16 vCPUs (Intel Xeon).", "phonopy, phonon spectrum and thermal properties from given force constants (18 atoms): 3 s on 4 vCPUs (AMD EPYC).", "phonopy, phonon density of states from given force constants (18 atoms): 2 s on 4 vCPUs (AMD EPYC).", "Together these used 108 vCPU-hours."]}}